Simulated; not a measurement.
{"formula": "K2VOF5", "space_group": "Cm", "property": "spin–orbit splittings at the band edges", "method": {"name": "r²SCAN with spin–orbit coupling", "program": "dft", "known_error": "In our tests on 11 semiconductors with no atom heavier than tellurium, r²SCAN's split-off energies were typically 5% under the measured ones (in Carrier and Wei, arXiv:cond-mat/0403409), while its gaps are usually too narrow, and its spin splittings have had only one test against measurement (Sakano et al., arXiv:1205.3005)."}, "notes": ["The bands, and so the gap, were made self-consistent with spin–orbit coupling, with no atom moved.", "Coordinates of k are in the reciprocal axes of the conventional cell.", "The remaining notes are on the crystal's structure and ground state.", "In a chromate or an alkali metal's vanadate, the gap in r²SCAN can be too wide, as four were by 15 to 23% in our tests."], "structure": {"cell": {"a": 5.964, "b": 10.342, "c": 4.793, "beta": 90.1}, "sites": [["K", "4b", 0, 0.1653, 0], ["V", "2a", 0.4907, 0, 0.4964], ["O", "2a", 0.27, 0, 0.3046], ["F", "2a", 0.7671, 0, 0.7299], ["F", "4b", 0.1389, 0.3714, 0.3059], ["F", "4b", 0.3881, 0.1245, 0.7414]], "relaxed_in": "r²SCAN", "starting_structure": "a calculated one from the Alexandria database"}, "values": {"r²SCAN_gap_without_the_coupling_eV": 3.29, "r²SCAN_gap_with_the_coupling_eV": 3.29, "valence_top_at": "near k = (0.42, 0, −0.06)", "conduction_bottom_at": "near k = (0.17, 0, 0.46)", "valence_spin_splitting_meV": 3, "conduction_spin_splitting_meV": 1, "conduction_spin_splitting_coefficient_α_eV_Å": "under 0.05"}, "ground_state": {"method": "r²SCAN", "program": "dft", "energy_above_hull_meV_per_atom": 45, "magnetic_order": "none"}, "notes_on_the_results": {"notes": ["Without the coupling, neither edge is a threefold level that lies clear of the other bands, so no split-off energy is given.", "Spins at the valence edge: the band's two branches lie 2.9 meV apart. The edge is a valley away from the k-points at which time reversal makes them meet, so it has no linear coefficient.", "Spins at the conduction edge: the band's two branches lie 1.1 meV apart. The edge lies 0.184 Å⁻¹ from the zone-boundary point k = (0, 0, 0.5), where time reversal makes them meet, and under 1 meV lower than the band there. Near that point they have no splitting that is linear in k, or one with a coefficient under 0.05 eV Å. The fit gives about 0.006, which is too small to be resolved here.", "The remaining notes are on the crystal's structure and ground state.", "The crystal lies 45 meV per atom above another structure of this formula, one from Alexandria in space group I4mm."]}, "run_times": {"this_property": ["r²SCAN+SOC single point with band energies (9 atoms, 64 k-points, with a search for the band edges over many further k-points): 26 s on 16 vCPUs (Intel Xeon)."]}}